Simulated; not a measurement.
{"formula": "C9H9NO3", "space_group": "P-1", "property": "effective masses", "method": {"name": "r²SCAN+rVV10 without spin–orbit coupling or phonons, as the bare bands' conductivity masses, averaged over each edge's carriers at 300 K", "program": "The DFT code and BoltzTraP2 26.3.1"}, "notes": ["A carrier's mass is the harmonic mean over directions.", "The distance to the next band is the least at one k-point, among the states within 0.1 eV of the edge.", "Coordinates of k are in the reciprocal axes of the conventional cell."], "caution": "Some of these results are doubtful; see the notes after them.", "structure": {"cell": {"a": 5.546, "b": 8.226, "c": 9.309, "alpha": 105.48, "beta": 90.8, "gamma": 98.91}, "sites": [["C", "2i", 0.0114, 0.3532, 0.1948], ["C", "2i", 0.0716, 0.1879, 0.9429], ["C", "2i", 0.1371, 0.7611, 0.109], ["C", "2i", 0.1406, 0.2466, 0.0961], ["C", "2i", 0.1814, 0.0188, 0.697], ["C", "2i", 0.1939, 0.5967, 0.8591], ["C", "2i", 0.214, 0.0783, 0.8471], ["C", "2i", 0.2661, 0.4286, 0.618], ["C", "2i", 0.2673, 0.6558, 0.0118], ["H", "2i", 0.0428, 0.0448, 0.6275], ["H", "2i", 0.0714, 0.397, 0.3118], ["H", "2i", 0.0798, 0.3572, 0.5986], ["H", "2i", 0.1979, 0.8055, 0.2261], ["H", "2i", 0.2831, 0.5347, 0.5667], ["H", "2i", 0.2987, 0.2071, 0.1381], ["H", "2i", 0.3618, 0.0383, 0.8998], ["H", "2i", 0.3947, 0.3436, 0.5724], ["H", "2i", 0.4256, 0.6153, 0.0522], ["O", "2i", 0.2811, 0.848, 0.4794], ["O", "2i", 0.3312, 0.4921, 0.7745], ["O", "2i", 0.5035, 0.1372, 0.3195], ["N", "2i", 0.3293, 0.9052, 0.6167]], "relaxed_in": "r²SCAN+rVV10", "starting_structure": "a measured one from the Crystallography Open Database"}, "values": {"electron_mass_mₑ": 3.7, "electron_masses_by_direction_mₑ": {"at 11° from [011]": 1.7, "at 6° from [11−1]": 6.2, "at 19° from the normal to the bc plane": 13}, "electron_density_of_states_mass_mₑ": 6.3, "effective_density_of_conduction_states_at_300_K_per_cm3": 3.9e+20, "conduction_bottom_at": "near k = (0.24, −0.01, 0.43)", "distance_to_the_next_conduction_band_eV": 0.02, "hole_mass_mₑ": 5.1, "hole_masses_by_direction_mₑ": {"at 10° from [011]": 2.6, "at 10° from the normal to the bc plane": 6.2, "at 7° from [01−1]": 22}, "hole_density_of_states_mass_mₑ": 6.7, "effective_density_of_valence_states_at_300_K_per_cm3": 4.3e+20, "valence_top_at": "zone-boundary point k = (0.5, 0, −0.5)", "distance_to_the_next_valence_band_eV": 0.1}, "ground_state": {"method": "r²SCAN+rVV10", "program": "dft", "energy_above_hull_meV_per_atom": 374, "magnetic_order": "none"}, "notes_on_the_results": {"notes": ["HSE06 puts the valence top at zone-boundary point k = (0.5, −0.5, 0), so the holes' masses may differ from these.", "The remaining notes are on the crystal's structure and ground state.", "Its volume ends 5% smaller than in the measured structure from which it began. The calculation leaves out thermal and zero-point expansion.", "In our tests on crystals of molecules, so narrow a gap in r²SCAN+rVV10 was typically 25 to 40% narrower than HSE06's, which may itself be too narrow."], "on_the_method": {"known_error": "We have no test on crystals of molecules or on bands as narrow as its electrons' and holes', whose masses depend strongly on the functional, and whose real carriers often hop as small polarons."}}, "run_times": {"this_property": ["r²SCAN+rVV10 single point with band energies, 6 runs (44 atoms, 24 k-points): from 6 s (bands at 1 k-point) to 24 s (bands at 320 k-points) on 16 vCPUs (AMD EPYC), summing to 1.7 min.", "BoltzTraP2, band interpolation and Boltzmann transport (44 atoms, 4 bands, 589 irreducible k-points): 5 s on 4 vCPUs (Intel Xeon).", "Together these used 28 vCPU-minutes."]}}